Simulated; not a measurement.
{"formula": "KFeNpN3", "space_group": "P-1", "property": "band gap", "method": {"name": "HSE06, without phonons or spin–orbit coupling", "program": "dft", "known_error": "We have no test on such magnets, and in our tests on four magnetic dioxides of actinides HSE06 missed the measured gap by 0.3 eV on average."}, "notes": ["Whether the gap is direct is judged in the zone of the magnetic cell, which is twice as large as the crystal's primitive cell and folds its bands.", "Spin–orbit coupling, which is left out, splits the 5f bands of neptunium, and may change this gap markedly.", "HSE06 can open a false gap in a magnetic chalcogenide, pnictide or intermetallic compound of V, Cr, Fe, Co or Ni that is really a metal, or make a real gap far too wide: in one of our tests three times the measured one.", "HSE06 with spin–orbit coupling isn't set up here for magnets.", "The remaining notes are on the crystal's structure and ground state.", "A partly filled 5f shell has several states in r²SCAN, and a calculation can end in one that is up to 0.1 eV per atom above the lowest, with another gap and another ranking of the magnetic orders. An order of the 5f electrons can distort a crystal far more here than it really does: in our tests it strained a cubic one by 3.5%.", "The ground state's moments on neptunium are the spins alone, without the orbital moments that spin–orbit coupling brings. The real moments on neptunium, and their order, may be quite different, or they may vanish.", "r²SCAN puts the filled 5f levels of neptunium too high and the empty ones too low, so the real gap may be much wider than r²SCAN's.", "The ground state's two gaps alone don't show whether spin–orbit coupling has inverted the bands.", "r²SCAN can choose the wrong magnetic order, or give one to a crystal that really has none."], "structure": {"cell": {"a": 3.476, "b": 7.775, "c": 8.01, "alpha": 75.96, "beta": 89.6, "gamma": 86.82}, "sites": [["K", "2i", 0.2309, 0.1954, 0.2842], ["Fe", "2i", 0.2402, 0.0771, 0.901], ["Np", "2i", 0.2653, 0.6559, 0.3396], ["N", "2i", 0.1915, 0.165, 0.6604], ["N", "2i", 0.2731, 0.8447, 0.0466], ["N", "2i", 0.2915, 0.5253, 0.6384]], "relaxed_in": "r²SCAN", "starting_structure": "a calculated one from the Alexandria database"}, "values": {"band_gap_eV": 0.98, "gap_type": "direct", "least_direct_gap_eV": 0.98, "band_gap_with_spin_orbit_eV": null}, "ground_state": {"method": "r²SCAN", "program": "dft", "energy_above_hull_meV_per_atom": 38, "band_gap_eV": 0.23, "band_gap_with_spin_orbit_eV": 0.16, "magnetic_order": "antiferromagnetic"}, "notes_on_the_results": {"notes": ["The remaining notes are on the crystal's structure and ground state.", "The crystal's relaxation began in space group P2_1/m with 12 atoms in the primitive cell, and didn't keep that symmetry."]}, "run_times": {"this_property": ["HSE06 single point with band energies, 3 runs (24 atoms, 18 k-points, spin-polarised): from 25 min to 26 min (both of those: bands at 9 k-points) on 16 vCPUs (Intel Xeon), summing to 76 min.", "PBEsol+U single point, 2 runs (24 atoms, 8 k-points, spin-polarised): 33 s to 12 min each on 4 vCPUs (Intel Xeon).", "PBEsol+U search for the lowest filling of the orbitals (24 atoms, 8 k-points, spin-polarised, light settings): 16 min on 4 vCPUs (Intel Xeon).", "Together these used 22 vCPU-hours."]}}